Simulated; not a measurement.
{"formula": "Sr2BiCrO6", "space_group": "C2/m", "property": "infrared spectrum", "method": {"name": "r²SCAN+U (U = 1 eV on Cr), from the harmonic vibrations at Γ and the Born charges, with those charges from Berry phases, and with the electronic permittivity in HSE06", "program": "dft", "known_error": "In our tests of r²SCAN on 200 measured infrared and Raman lines of 41 crystals, half of the frequencies were within 1.6% and nine in ten within 7%, soft ones worst, but no intensity was compared with a measurement; none of those tests was on a magnet."}, "notes": ["In our tests HSE06's electronic permittivity was 5% below the measured one in MnO, and 7 to 25% below PBEsol+U's in four oxides.", "By symmetry, the optical modes are 7Ag + 5Bg, seen in Raman spectra alone; and 6Au + 9Bu, seen in infrared spectra alone.", "Only a few kinds of bond are examined in naming a mode's motion, so it may also stretch others.", "The lines are at their harmonic, transverse frequencies. Stability away from Γ wasn't calculated. Intensities are areas, averaged over directions and for a mole of the formula as it's written. A relative one has the largest as 100, and is null where symmetry forbids the line. Brackets give the direction of the field that is absorbed. Only the main shares of the kinetic energy are given.", "The values leave out spin–orbit coupling.", "The remaining notes are on the crystal's structure and ground state.", "In our tests on oxides, the gap in r²SCAN with a U missed measured ones by 0.5 eV on average, and was about as often too wide as too narrow.", "r²SCAN+U can choose the wrong magnetic order, or give one to a crystal that really has none."], "caution": "Some of these results are doubtful; see the notes after them.", "values": {"infrared_active_lines": 15, "strongest_line_cm-1": 542, "its_intensity_km_per_mol": 1509, "total_intensity_km_per_mol": 8662, "highest_polar_longitudinal_frequency_cm-1": 699, "lines": [{"frequency_cm-1": 83, "symmetry": "Bg", "relative_intensity": null, "raman_active": true, "kinetic_energy": "O 68%, Sr 32%"}, {"frequency_cm-1": 89, "symmetry": "Bg", "relative_intensity": null, "raman_active": true, "kinetic_energy": "O 99%"}, {"frequency_cm-1": 116, "symmetry": "Au (∥ b)", "relative_intensity": 22, "raman_active": false, "kinetic_energy": "Sr 53%, O 35%"}, {"frequency_cm-1": 143, "symmetry": "Ag", "relative_intensity": null, "raman_active": true, "kinetic_energy": "Sr 100%"}, {"frequency_cm-1": 145, "symmetry": "Bu (⊥ b)", "relative_intensity": 9, "raman_active": false, "kinetic_energy": "Sr 66%, Bi 24%"}, {"frequency_cm-1": 151, "symmetry": "Bg", "relative_intensity": null, "raman_active": true, "kinetic_energy": "Sr 67%, O 33%"}, {"frequency_cm-1": 158, "symmetry": "Ag", "relative_intensity": null, "raman_active": true, "kinetic_energy": "Sr 95%"}, {"frequency_cm-1": 166, "symmetry": "Bu (⊥ b)", "relative_intensity": 3, "raman_active": false, "kinetic_energy": "Sr 63%, Bi 31%"}, {"frequency_cm-1": 193, "symmetry": "Au (∥ b)", "relative_intensity": 8, "raman_active": false, "kinetic_energy": "O 64%, Bi 22%"}, {"frequency_cm-1": 241, "symmetry": "Au (∥ b)", "relative_intensity": 46, "raman_active": false, "kinetic_energy": "O 85%"}, {"frequency_cm-1": 245, "symmetry": "Ag", "relative_intensity": null, "raman_active": true, "kinetic_energy": "O 95%"}, {"frequency_cm-1": 248, "symmetry": "Bu (⊥ b)", "relative_intensity": 58, "raman_active": false, "kinetic_energy": "O 60%, Bi 25%"}, {"frequency_cm-1": 257, "symmetry": "Au (∥ b)", "relative_intensity": 4, "raman_active": false, "kinetic_energy": "O 94%"}, {"frequency_cm-1": 262, "symmetry": "Bu (⊥ b)", "relative_intensity": 62, "raman_active": false, "kinetic_energy": "O 67%, Bi 19%"}, {"frequency_cm-1": 300, "symmetry": "Bu (⊥ b)", "relative_intensity": 4, "raman_active": false, "kinetic_energy": "Cr 49%, O 44%"}, {"frequency_cm-1": 318, "symmetry": "Au (∥ b)", "relative_intensity": 11, "raman_active": false, "kinetic_energy": "Cr 79%"}, {"frequency_cm-1": 335, "symmetry": "Bu (⊥ b)", "relative_intensity": 33, "raman_active": false, "kinetic_energy": "Cr 69%, O 22%"}, {"frequency_cm-1": 348, "symmetry": "Bg", "relative_intensity": null, "raman_active": true, "kinetic_energy": "O 99%"}, {"frequency_cm-1": 360, "symmetry": "Ag", "relative_intensity": null, "raman_active": true, "kinetic_energy": "O 100%"}, {"frequency_cm-1": 363, "symmetry": "Bu (⊥ b)", "relative_intensity": 54, "raman_active": false, "kinetic_energy": "O 71%, Cr 24%"}, {"frequency_cm-1": 407, "symmetry": "Ag", "relative_intensity": null, "raman_active": true, "kinetic_energy": "O 100%"}, {"frequency_cm-1": 533, "symmetry": "Bg", "relative_intensity": null, "raman_active": true, "kinetic_energy": "O 100%", "motion": "stretches Bi–O and Cr–O"}, {"frequency_cm-1": 535, "symmetry": "Ag", "relative_intensity": null, "raman_active": true, "kinetic_energy": "O 100%", "motion": "stretches Bi–O and Cr–O"}, {"frequency_cm-1": 542, "symmetry": "Au (∥ b)", "relative_intensity": 100, "raman_active": false, "kinetic_energy": "O 94%", "motion": "stretches Bi–O and Cr–O"}, {"frequency_cm-1": 553, "symmetry": "Bu (⊥ b)", "relative_intensity": 81, "raman_active": false, "kinetic_energy": "O 95%", "motion": "stretches Bi–O and Cr–O"}, {"frequency_cm-1": 575, "symmetry": "Bu (⊥ b)", "relative_intensity": 79, "raman_active": false, "kinetic_energy": "O 96%", "motion": "stretches Bi–O and Cr–O"}, {"frequency_cm-1": 671, "symmetry": "Ag", "relative_intensity": null, "raman_active": true, "kinetic_energy": "O 100%", "motion": "stretches Bi–O and Cr–O"}]}, "structure": {"cell": {"a": 9.822, "b": 5.672, "c": 5.75, "beta": 125.5}, "sites": [["Sr", "4i", 0.2484, 0, 0.741], ["Bi", "2a", 0, 0, 0], ["Cr", "2d", 0, 0.5, 0.5], ["O", "4i", 0.2561, 0, 0.1807], ["O", "8j", 0.0419, 0.2553, 0.298]], "relaxed_in": "r²SCAN+U (U = 1 eV on Cr)", "starting_structure": "a calculated one from the Alexandria database"}, "ground_state": {"method": "r²SCAN+U", "program": "dft", "energy_above_hull_meV_per_atom": 83, "magnetic_order": "ferromagnetic"}, "notes_on_the_results": {"notes": ["The second strongest line, at 553 cm⁻¹, is 81% as strong as the strongest, so a small error could make them change places.", "The Born charges, as means over directions and each element's atoms, are 2.50 for Sr, 5.19 for Bi, 3.83 for Cr and −2.34 for O. A line's dipole needn't follow from the mean Born charges, since their principal values run from −3.73 to −1.57 for O."]}, "run_times": {"this_property": ["r²SCAN+U finite-difference Γ-point phonons with their ground state (10 atoms, 192 k-points, spin-polarised): 2.7 min on 16 vCPUs (Intel Xeon).", "r²SCAN+U single point with Berry-phase polarisation, 19 runs (10 atoms, 7×7×7 k-mesh, spin-polarised): 6 to 47 s each on 16 vCPUs, summing to 6.9 min.", "HSE06 single point (10 atoms, 4×4×4 k-mesh, spin-polarised): 13 s on 16 vCPUs (AMD EPYC).", "HSE06 DFPT permittivity and Born charges with their ground state (10 atoms, 4×4×4 k-mesh, further k-points of its own for the field's response, spin-polarised): 3.4 min on 32 vCPUs (Intel Xeon).", "Together these used 4.4 vCPU-hours."]}}